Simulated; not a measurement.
{"formula": "Li2W2O7", "space_group": "P-1", "property": "point defect", "of": {"defect": "Cl on O's site", "site": ["O", "2i", 0.0799, 0.7118, 0.8679]}, "method": {"name": "r²SCAN supercell at one k-point, searched from several starting structures in PBEsol, relaxed in VASP, given its energies by single points in our DFT code, corrected for its size, and set against HSE06's band edges", "program": "VASP 6.6.1 for the supercells' structures, with our DFT code for their energies, our DFT code for the band edges and the permittivity, and pydefect 0.10.1 for the correction", "known_error": "Twenty donors' levels were 0.15 eV from measured ones on average, but the seven deeper than 0.1 eV were 0.4 off and the worst 1.4; formation energies were 0.5 eV off for Schottky and Frenkel pairs, nearly all in halides, and a like calculation of neutral oxygen vacancies was 0.8 eV off. All those tests but the oxygen vacancies' had VASP's energies for the supercells, and not our DFT code's. The cells weren't relaxed again in our DFT code, which would usually change the energies only slightly. A capture's relaxation and emission peak are more sensitive to that."}, "notes": ["Only the nearest neighbours are listed, so longer bonds may be left out. In such a compound of W, HSE06's gap may be too wide as well as too narrow, and the levels' depths err with it. The edges' error also passes into the formation energies of charged states, and of those with a shallow or localised carrier.", "The remaining notes are on the crystal's structure and ground state.", "In a wide-gap oxide of Ti, V, Nb, Ta, Mo or W, the gap in r²SCAN is typically 0 to 15% below the measured edge of absorption, by our tests."], "caution": "Some of these results are doubtful; see the notes after them.", "structure": {"cell": {"a": 5.06, "b": 7.049, "c": 8.33, "alpha": 69.66, "beta": 77.44, "gamma": 84.82}, "sites": [["Li", "2i", 0.3093, 0.2394, 0.4046], ["Li", "2i", 0.1409, 0.5024, 0.7666], ["W", "2i", 0.1873, 0.9507, 0.8354], ["W", "2i", 0.3017, 0.7466, 0.3221], ["O", "2i", 0.0497, 0.1063, 0.6323], ["O", "2i", 0.0799, 0.7118, 0.8679], ["O", "2i", 0.1801, 0.9144, 0.0749], ["O", "2i", 0.1789, 0.5217, 0.3201], ["O", "2i", 0.3553, 0.6868, 0.5362], ["O", "2i", 0.3529, 0.2522, 0.7999], ["O", "2i", 0.4607, 0.0623, 0.266]], "relaxed_in": "r²SCAN", "starting_structure": "a calculated one from the Materials Project"}, "values": {"host_band_gap_eV": 5.11, "stable_charges": [1, 0], "further_charges_may_be_stable": true, "transition_levels": [{"charges": "+1/0", "above_valence_band_eV": 3.71, "below_conduction_band_eV": 1.41}], "formation_energy_with_fermi_level_at_valence_band_top_eV": {"+1": -2.15, "0": 1.56}, "formation_energy_with_fermi_level_in_mid_gap_eV": 0.41, "growth_for_these_energies": {"favours_the_defect": "most", "chemical_potentials_from_elements_at_0_K_eV": {"Cl": -1.58, "O": -2.54}, "in_equilibrium_with": ["solid Li₂WO₄ from the Materials Project", "solid LiCl from the Materials Project", "solid W₁₇O₄₇ from the Materials Project"]}, "unpaired_electrons": {"+1": 0, "0": 1}, "capture_of_a_carrier": {"charge_before": 0, "captures": "hole", "zero_phonon_line_eV": 3.7, "relaxation_energy_eV": 0.84, "mean_phonon_energy_meV": 81, "huang_rhys_factor": 10.3, "classical_barrier_to_nonradiative_capture_eV": 2.44, "emission_peak_if_radiative_eV": 2.86, "emission_width_at_300_K_eV": 0.64}}, "ground_state": {"method": "r²SCAN", "program": "our DFT code", "energy_above_hull_meV_per_atom": 0, "magnetic_order": "none"}, "notes_on_the_results": {"notes": ["Charges from +1 to −1 were calculated, in a supercell of 88 atoms whose images lie 9.6 Å apart. There, at one mean-value k-point, away from Γ, VASP relaxed twelve defect structures with PBEsol, and then, with r²SCAN, the best at each charge that the defect held. A relaxation stops, often at its first step in the second functional, once it is predicted to gain under 4 meV more in the first or 8 meV in the second, and that gain is counted. One that runs out of steps may have up to 50 meV left. The size correction (after Kumagai and Oba) uses a static permittivity of 5.9 to 11.6 by axis. Of three sites it is on the one that is lowest at a charge of +1, by 0.23 and 0.39 eV in PBEsol. Its other charges were started only there, and on another site its levels may differ. Of the seven sites that O has, only three were calculated.", "Aligned by the mean electrostatic potential, HSE06's valence-band top lies 0.71 eV below r²SCAN's, and its conduction-band bottom 0.43 eV above r²SCAN's, whose gap is 3.96 eV with the supercell's settings. These values leave out spin–orbit coupling, which narrows the ground state's gap by 0.03 eV. Unless it is said below, a deep level stays put while those edges move, so its depth changes by that edge's shift.", "The formation energies and levels are from single points in our DFT code with r²SCAN, at the same k-point, on the structures that VASP relaxed: the perfect cell's and the defect's at charges of +1, 0 and −1. The elements' energies are our DFT code's too, as the chemical potentials are. The structures, the spins, the orbitals that decide which states count and the relaxation that follows a capture are VASP's. So are r²SCAN's own gap and band edges above, and the energy by which the perfect crystal traps a carrier, which therefore compares only roughly with the energies here.", "At a charge of +1, it has 2 Li at 2.29 to 2.63 Å and 1 W at 2.32 Å, where O had 1 W at 1.73 Å and 1 Li at 1.91 Å, and lies 0.4 Å off the site. At a charge of 0, with one unpaired electron and 81% of the atoms' spin on one W, it has 2 Li at 2.24 to 2.58 Å and 1 W at 2.36 Å, where O had 1 W at 1.73 Å and 1 Li at 1.91 Å, and lies 0.4 Å off the site.", "At a charge of 0 the defect can capture a hole from the valence-band top, which frees 3.70 eV. The atoms then move, by 1.7 amu^½ Å in mass-weighted distance, and give 0.84 eV to phonons, so the emission peaks at 2.86 eV. Of that relaxation, 0.32 eV is the correction for the cell's size, mostly for the ions' polarisation beyond it. The motion and its forces are only those within the cell. By the forces that set off that motion, the phonons' mean energy is 81 meV, and so the Huang–Rhys factor is 10. That makes the band 0.62 eV wide at half its height in the cold, and 0.64 eV at 300 K. The two states' parabolas cross 2.4 eV up, which is the classical barrier to capture without light. Any error in HSE06's gap passes into these energies. Stiff modes rule the phonons' mean energy, so the Huang–Rhys factor is a lower bound. The hole is taken from its band's edge, though by this method it first traps itself in this crystal, by 0.91 eV, which would lower the zero-phonon line by as much. In our tests in GaN, this method's emission peaks were 0.15 to 0.9 eV too low.", "At a charge of −1 the extra electrons spread widely from each of the search's usual starting structures that settled in PBEsol, whose conduction band lies too low. A DX centre isn't ruled out.", "These numbers aren't settled, and are only for information. With the Fermi level at the valence-band top, the formation energy came out at 7.25 eV at a charge of −1.", "Cl₂ and O₂ are taken as no richer than at 1000 K and 1 bar, and all else is at 0 K. With the Fermi level less than 2.15 eV above the valence-band top its energy is below zero, so it would form until it had pushed the Fermi level back. The supercell's shape and volume were held, and the strain around this Cl reaches its images, so the formation energies may be too high or too low.", "The remaining notes are on the crystal's structure and ground state.", "The crystal's relaxation moved far from the starting structure."]}, "run_times": {"this_property": ["Our DFT code, r²SCAN single point (22 atoms, 45 k-points): 18 s on 4 vCPUs (AMD EPYC).", "Our DFT code, HSE06 single point with band energies (22 atoms, 24 k-points, bands at 4 k-points): 87 s on 16 vCPUs (AMD EPYC).", "Our DFT code, r²SCAN single point with band energies (22 atoms, 72 k-points, bands at 4 k-points): 10 s on 16 vCPUs (AMD EPYC).", "Our DFT code, r²SCAN DFPT Γ-point phonons, permittivity and Born charges with their ground state (22 atoms, 45 k-points, further k-points of its own for the field's response): 45 s on 16 vCPUs (AMD EPYC).", "pydefect, finite-size charge corrections, 14 runs: 2 to 3 s each on 4 vCPUs (AMD EPYC), summing to 33 s.", "Our DFT code, r²SCAN single point, 4 runs (88 atoms, 1 k-point): from 14 s to 70 s (spin-polarised) on 4 vCPUs (Intel Xeon), summing to 2.6 min.", "Its runs, timed or not, include those on the perfect crystal, and any on an element, but not those behind its hull of competing phases."]}}